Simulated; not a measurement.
{"series": "Al(N(CH3)2)2F*, on the clean faces of conductors", "what_changes": "the face", "about": "These values are gathered from the members' own records, and the series may have further members that aren't given here. A pair of members is compared in the methods that have both. The methods disagree on it if two put it in opposite orders, each by more than any stated margin, and it's otherwise too close to tell if one is within that margin. Signs are counted likewise. A percentage is null where the mean size is within the margin. Agreement between methods doesn't show that they're right.", "quantities": [{"quantity": "the energy of Al(N(CH3)2)2F(g) → Al(N(CH3)2)2F*, in eV", "methods_and_checks": ["Plane-wave PAW DFT. rev-vdW-DF2 made the structures and vibrations, from starts that learned potentials proposed, and r²SCAN+rVV10, optB88-vdW and RPBE are single points on those structures. optB88-vdW is close kin to rev-vdW-DF2, so their agreement shows little, and RPBE has no dispersion, so it binds large fragments too weakly. A star marks what is adsorbed. Each fragment is alone in its cell on a clean face, where a film that grows is crowded and rough. Energies are electronic, with no zero-point energy unless they say so. Against 9 binding energies of H, O and small molecules on Ru, Rh and Ir, derived from measurements, the mean absolute error was 0.33 eV (29% of the mean size) in rev-vdW-DF2, 0.49 (43%) in r²SCAN+rVV10, 0.33 (29%) in optB88-vdW and 0.29 (25%) in RPBE. In rev-vdW-DF2, all of them were too strong. RPBE's error is mostly that of NH₃ and two alkanes, which it binds too weakly or not at all. In rev-vdW-DF2, 7 differences between them of over 0.2 eV (0.61 on average) were 25% off, and 100% had the right sign. So rev-vdW-DF2 missed our pass mark (0.2 eV and 25%, with differences under 50% off and 85% right in sign). Trends between faces are barely tested. No measured case had a halogen, a precursor or a large ligand, or was on Mo or a compound. In all 26 whole reactions that were checked against tabulated enthalpies (of metal halides, carbonyls and RuO₄), all four methods put the way from the gaseous precursor to the film too far uphill, by a mean 1.6 to 1.9 eV a molecule (47% to 57% of the mean size). Their spread doesn't show this error, and how it's shared among the steps is unknown."], "members": [{"member": "Al₃Ta(110)", "rev-vdW-DF2": -3.1, "r²SCAN+rVV10": -3.37, "optB88-vdW": -3.11, "RPBE": -1.66}, {"member": "Al₃Ti(110)", "rev-vdW-DF2": -2.84, "r²SCAN+rVV10": -3.08, "optB88-vdW": -2.85, "RPBE": -1.42}, {"member": "CoAl(110)", "rev-vdW-DF2": -2.59, "r²SCAN+rVV10": -2.7, "optB88-vdW": -2.71, "RPBE": -1.06}, {"member": "D0₂₃-ZrAl₃(110)", "rev-vdW-DF2": -3.1, "r²SCAN+rVV10": -3.34, "optB88-vdW": -3.11, "RPBE": -1.7}, {"member": "IrAl(110)", "rev-vdW-DF2": -2.98, "r²SCAN+rVV10": -3.22, "optB88-vdW": -3.14, "RPBE": -1.42}, {"member": "Ni₂Al₃(10-11)", "rev-vdW-DF2": -3.34, "r²SCAN+rVV10": -3.56, "optB88-vdW": -3.44, "RPBE": -1.93}, {"member": "RhAl(110)", "rev-vdW-DF2": -2.75, "r²SCAN+rVV10": -2.96, "optB88-vdW": -2.89, "RPBE": -1.2}, {"member": "RuAl(100)", "rev-vdW-DF2": -3.42, "r²SCAN+rVV10": -3.71, "optB88-vdW": -3.48, "RPBE": -1.93}, {"member": "RuAl(110)", "rev-vdW-DF2": -2.89, "r²SCAN+rVV10": -3.26, "optB88-vdW": -2.9, "RPBE": -1.18}, {"member": "γ-TiAl(110)", "rev-vdW-DF2": -2.91, "r²SCAN+rVV10": -3.2, "optB88-vdW": -2.95, "RPBE": -1.57}], "agreement": {"margin": 0.05, "all methods but RPBE": {"on_each_member's_sign": {"agree": 10, "disagree": 0}, "on_each_pair's_order": {"agree": 35, "disagree": 0, "too_close_to_tell": 10}}, "all methods": {"on_each_member's_sign": {"agree": 10, "disagree": 0}, "on_each_pair's_order": {"agree": 34, "disagree": 3, "too_close_to_tell": 8}}, "r²SCAN+rVV10 against rev-vdW-DF2": {"on_each_member's_sign": {"agree": 10, "disagree": 0}, "on_each_pair's_order": {"agree": 40, "disagree": 0, "too_close_to_tell": 5}, "mean_difference": -0.248, "mean_absolute_difference_as_percent_of_the_mean_size": 8.3, "mean_absolute_difference_in_changes_between_members_as_percent_of_their_mean_size": 24.6}, "optB88-vdW against rev-vdW-DF2": {"on_each_member's_sign": {"agree": 10, "disagree": 0}, "on_each_pair's_order": {"agree": 37, "disagree": 0, "too_close_to_tell": 8}, "mean_difference": -0.066, "mean_absolute_difference_as_percent_of_the_mean_size": 2.2, "mean_absolute_difference_in_changes_between_members_as_percent_of_their_mean_size": 22.8}, "RPBE against rev-vdW-DF2": {"on_each_member's_sign": {"agree": 10, "disagree": 0}, "on_each_pair's_order": {"agree": 38, "disagree": 1, "too_close_to_tell": 6}, "mean_difference": 1.48, "mean_absolute_difference_as_percent_of_the_mean_size": 49.6, "mean_absolute_difference_in_changes_between_members_as_percent_of_their_mean_size": 40.7}}}]}